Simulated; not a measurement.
{"formula": "Ti2VAu", "space_group": "Ama2", "property": "magnetic ground state among collinear orders", "method": {"name": "r²SCAN", "program": "dft", "known_error": "On metals of V to Ni other than oxides and halides in our tests, it told rightly whether a magnet has a net moment or is an antiferromagnet in 82 of 96, made strong magnets' net moments 14% too large on average, and gave moments to 13 of 22 that have no magnetic order. Its competing phases and elements may have used any of our builds. Put on one zero, their energies agreed within 0.13 meV per atom in nine of ten, but about one magnetic run in fifty ended in another state."}, "notes": ["The moments are spins alone, and a site's is that within a sphere whose radius is about 0.4 of its atom's shortest bond.", "A label such as Ti2 counts that element's sites, in the structure's order.", "The values with spin–orbit coupling rest on a further run, with no atom moved and the spins started along c. All the others leave it out.", "Plain r²SCAN's moments in the antiferromagnetic metals that we tested were about right where the measured ones are large, but 1 to 2 μB too high where those are about 2 μB or less. Plain r²SCAN also gives moments, small or large, to many metals that have no magnetic order."], "caution": "Some of these results are doubtful; see the notes after them.", "structure": {"cell": {"a": 5.013, "b": 7.155, "c": 7.099}, "sites": [["Ti", "4a", 0, 0, 0], ["Ti", "4b", 0.25, 0.1277, 0.3902], ["V", "4b", 0.25, 0.3786, 0.1399], ["Au", "4b", 0.25, 0.2581, 0.7598]], "relaxed_in": "r²SCAN", "starting_structure": "a calculated one from the Open Quantum Materials Database"}, "values": {"magnetic_order": "antiferromagnetic", "kind_of_order_is_decided_in_this_method": true, "net_moment_μB_per_formula_unit": 0.0, "site_moments_μB": {"Ti2": [0.1, -0.1], "V": [1.62, -1.62]}, "with_spin_orbit": {"sizes_of_spin_moments_μB": {"V": 1.61}}, "without_it_on_the_same_k_points": {"sizes_of_spin_moments_μB": {"V": 1.62}}, "list_of_orders": [{"order": "the ground state's order (spins opposed in all of the V–V pairs at 3.05 Å and none at 4.70 Å)", "energy_meV_per_magnetic_atom": -90}, {"order": "spins opposed in all of the V–V pairs at 3.05 Å and half at 4.70 Å", "energy_meV_per_magnetic_atom": -73}, {"order": "spins opposed in half of the V–V pairs at 3.05 Å and half at 4.70 Å", "energy_meV_per_magnetic_atom": -69}, {"order": "spins opposed in all of the V–V pairs at 3.05 Å and all at 4.70 Å", "energy_meV_per_magnetic_atom": -56}, {"order": "parallel spins (1.1 μB on V)", "energy_meV_per_magnetic_atom": 0}]}, "ground_state": {"method": "r²SCAN", "program": "dft", "energy_above_hull_meV_per_atom": 0}, "notes_on_the_results": {"notes": ["By their coarse meshes of k-points, the list's energies can be several meV off.", "Spins are opposed in all of the V–V pairs at 3.05 Å. The spins form alternating (101) layers, 2.0 Å apart.", "This is the lowest state found from 11 collinear starts. The list's distances and energies, per V, are from rougher runs with fewer k-points, on the structure relaxed from parallel spins. With the two compared states relaxed and with the full k-points, this state lies 98 meV per V below parallel spins. The list leaves out further states, from −38 up."]}}